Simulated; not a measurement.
{"subject": "A step of wet etching: the Si–B bond of Si(OH)₃–BH₃⁻, attacked in water by H₂O₂, as an oxidant, with 3 further water molecules", "context": "The cluster is a free molecule that stands for one site of boron-doped silicon, with no lattice to hold it. The etchant is met in peroxide baths. Clusters and etchants are crossed systematically, so this needn't be a workable etch, and one step's rate isn't a film's etch rate.", "cluster_smiles": "O[Si:1](O)(O)[BH3-:2]", "etchant_smiles": "[OH:3][OH:4]", "numbered_atoms": "1 is the centre, 2 leaves it, and 3 or an atom like it attacks, and parts from 4. Protons on N, O, S and halogens are free to move, so the names are of the starting forms.", "total_charge": -1, "method": {"search": "A learned potential (OrbMol-v2), with a correction for the solvent that we fitted to DFT, searched at random for the complexes, intermediates and saddles, with protons passing directly or by way of the other molecules. It kept only paths on which the named etchant breaks the named bond, though a water may bind the centre too, and which leave the cluster's other bonds whole. So an attack by another of the molecules, on another bond or on a capping group may be faster. Most of that search ran on a quicker network that we taught to copy the potential, which then refined the lowest. A further search sought only a 1,2-shift, in which the oxidant's O binds one end of the bond, and the other end moves on to it as the oxidant splits. All structures are closed shells, so no path by way of radicals, or of the solid's own electrons and holes, was searched.", "structures_and_vibrations": "B3LYP-D4 in PySCF, in a C-PCM continuum of water with SMD's radii (but at least 2 Å for metals), then converged the lowest candidates, followed each saddle downhill to both its ends by relaxations in short steps, and gave the vibrations, by differences of its forces. Its basis is def2-SVP on H to F, and def2-TZVP on heavier atoms without the main groups' f functions, with diffuse functions on N, chalcogens and halogens. Every structure, vibration and energy here is from DFT or beyond. ", "energies": "Final energies are single points by PySCF, in the def2-TZVPD basis with density fitting, in SMD's continuum of water at 25 °C, with SMD18's radii for Br and I and at least 2 Å for each metal. Elements past Kr have def2's scalar-relativistic core potentials, and there is no other relativity, no spin–orbit coupling and no counterpoise correction. The second continuum is C-PCM, with 1.2 times the van der Waals radii (1.32 Å for H, and at least 2.4 Å for metals) and no surface tensions. The values in a vacuum are on the same structures. There most ions with two or more negative charges don't bind their last electrons, which only the basis holds in. CCSD(T) is a composite estimate of its basis limit in a vacuum, with ωB97M-V's solvation energy added: Hartree–Fock in quadruple zeta, MP2's correlation extrapolated from triple and quadruple zeta (both by PySCF), and Psi4's DLPNO-CCSD(T) less its local MP2 in triple zeta, with its normal cut-offs, but for a tight one on pairs and looser ones on triples. The bases are jun-cc-pV(n+d)Z for H, B to F and Al to Cl, cc-pwCVnZ for the d block, and aug-cc-pwCVnZ less its highest diffuse shell for the heavier p block, with core potentials from Cu on. The d block's outer cores and the heavier p block's d shells are correlated, and other cores are frozen. On 14 small reactions of ours, the local approximation was 0.014 eV (0.6% of their mean size) from canonical CCSD(T) on average, and at most 0.04 eV (3%), and bound every complex a little too weakly.", "charges_and_bond_orders": "Charges, Wiberg's bond orders (both in intrinsic atomic orbitals) and frontier levels are ωB97M-V's in SMD. Atoms are numbered by their lines in that point's own structure, and angles are in degrees.", "free_energies": "A free energy adds to each method's energy the zero-point and thermal terms of a rigid rotor and harmonic oscillator, with Grimme's free-rotor entropy for soft modes, at 1 mol/L. Each state is the lowest arrangement that was found for it, with no symmetry number or entropy of conformers, so values are for one bond. Changes of conformer and of hydrogen bonds, the moves of protons away from an intermediate's centre or within the reactants' and products' complexes, and a metal's uptake of water are all taken to be fast.", "barriers_and_rates": "The barrier is the largest rise in free energy along the path, from the separate reactants, their complex, or any intermediate that is reached before that rise's top. B3LYP-D4, with estimated thermal terms, judges which minima off the path are so reached. But where such a minimum seemed deep enough to raise the barrier, and its way in lay within about 30 kJ/mol of that top, ωB97M-V at 25 °C settles it for all methods. Every method's barrier is along the path that is lowest by ωB97M-V, which needn't be its own lowest. Rates are Eyring's, with no tunnelling or recrossing. The continuum is that of pure water at 25 °C at every temperature, which is a rough stand-in for a hot or concentrated bath, and its own entropy is counted in the energy. Bringing molecules together costs a gas's entropy here, so a barrier from the separate reactants probably grows too fast with temperature, by roughly 15 kJ/mol in 100 K, and these rates give no reliable activation energy."}, "known_errors": "These calculations missed their check against measurements, in every method. On 31 measured rates of molecules in water, ωB97M-V's barriers are 13 kJ/mol (17%) off on average, which is over a hundredfold in rate. It orders 49 of 53 clearly different pairs of molecules' rates rightly, but its differences are about as far off as the measured ones are large. Against 19 etch rates of Si, Ge and their compounds, each taken as one site's barrier, it's 27 kJ/mol (30%) off, and orders only 16 of 21 clear pairs rightly, so it doesn't predict selectivities. Its 22 activation energies are 30 kJ/mol (51%) too low on average. No molecule tested an oxidation, fluoride's attack on Si, or any bond of Si or Ge but Si–O, and nothing tested HfO₂, ZrO₂, a low-k film or any III–V compound but AlN. In our oxidations by peroxides, ωB97M-V is on average 14 kJ/mol (about 12% of the barrier) above CCSD(T) at 100 highest saddles whose O–O is over 1.7 Å, by up to 49, but on average level with it at 292 shorter ones. So a barrier with a long O–O is probably too high, and its choice between two mechanisms with unlike O–O lengths is unreliable. The products' complex is the lowest oxidised form that was found, which may lie further steps beyond the last saddle. In our own tests, three new searches in place of the one, with an earlier and less thorough way of following them up, moved 102 barriers by 4 kJ/mol (6%) on average, 13 of them by over 10, and by at most 26. Converging and vibrating the structures again in a triple-zeta basis on every atom moved 21 smaller cases' barriers by 1.2 kJ/mol (1.4%) on average, and by at most 4. The forces leave out the grid's response. Adding it, on a finer grid, moved 34 structures' free energies by 0.3 kJ/mol on average (0.4% of a typical barrier), and by at most 3.", "separate_reactants": {"about": "The zero of every level is the cluster alone at 1 mol/L, and the etchant together with its waters at 1 mol/L, each in the continuum.", "cluster": {"centre": "Si2", "centre's_charge": 1.61, "centre's_neighbours": [{"atoms": "Si2–B1", "group": "BH₃, which leaves", "length_ang": 1.974, "bond_order": 0.97, "charge": -0.82}, {"atoms": "Si2–O3", "group": "OH", "length_ang": 1.688, "bond_order": 0.71, "charge": -0.93, "hydrogen_bonds_accepted": 0, "angle_from_the_leaving_atom": 111}, {"atoms": "Si2–O4", "group": "OH", "length_ang": 1.681, "bond_order": 0.72, "charge": -0.93, "hydrogen_bonds_accepted": 0, "angle_from_the_leaving_atom": 114}, {"atoms": "Si2–O5", "group": "OH", "length_ang": 1.693, "bond_order": 0.69, "charge": -0.94, "hydrogen_bonds_accepted": 0, "angle_from_the_leaving_atom": 118}], "highest_filled_eV": -9.027, "lowest_empty_eV": 0.814}, "etchant_with_its_waters": {"molecules": "H₂O₂ + 3 H₂O", "highest_filled_eV": -10.452}}, "mechanism": "oxidation in one step", "lowest_path_found": [{"point": "the reactants' complex", "molecules": "BSiH₆O₃⁻ + H₂O₂ + 3 H₂O", "free_energy_at_25_C_kJ_per_mol": {"ωB97M-V": 18.4, "PBE0-D3(BJ)": 11.5, "r²SCAN-D4": 9.0, "LC-ωPBE-D3(BJ)": 20.6, "CCSD(T)": 22.2, "ωB97M-V in C-PCM": 9.5}, "energy_without_thermal_terms_by_ωB97M-V_kJ_per_mol": -42.9, "centre": "Si2", "centre's_charge": 1.6, "centre's_neighbours": [{"atoms": "Si2–B5", "group": "BH₃, which leaves", "length_ang": 1.974, "bond_order": 0.98, "charge": -0.82}, {"atoms": "Si2–O1", "group": "OH", "length_ang": 1.704, "bond_order": 0.66, "charge": -0.89, "hydrogen_bonds_accepted": 1, "angle_from_the_leaving_atom": 115}, {"atoms": "Si2–O3", "group": "OH", "length_ang": 1.662, "bond_order": 0.76, "charge": -0.94, "hydrogen_bonds_accepted": 0, "angle_from_the_leaving_atom": 115}, {"atoms": "Si2–O4", "group": "OH", "length_ang": 1.7, "bond_order": 0.67, "charge": -0.88, "hydrogen_bonds_accepted": 1, "angle_from_the_leaving_atom": 116}]}, {"point": "saddle 1", "what": "Between the two ends of its descents, Si2–O6 forms, B5–O6 forms, Si2–B5 breaks, O6–O7 breaks and H17 moves from O6 to O7.", "unstable_mode_per_cm": "588i", "that_mode_mostly_changes": ["O6–O7", "Si2–O6", "B5–O6"], "free_energy_at_25_C_kJ_per_mol": {"ωB97M-V": 143.2, "PBE0-D3(BJ)": 117.9, "r²SCAN-D4": 71.6, "LC-ωPBE-D3(BJ)": 170.5, "CCSD(T)": 121.1, "ωB97M-V in C-PCM": 134.7}, "energy_without_thermal_terms_by_ωB97M-V_kJ_per_mol": 82.8, "centre": "Si2", "centre's_charge": 1.63, "centre's_neighbours": [{"atoms": "Si2–B5", "group": "BH₃, which leaves", "length_ang": 2.093, "bond_order": 0.73, "charge": -0.68}, {"atoms": "Si2–O1", "group": "OH", "length_ang": 1.665, "bond_order": 0.73, "charge": -0.94, "hydrogen_bonds_accepted": 0, "angle_from_the_leaving_atom": 128}, {"atoms": "Si2–O3", "group": "OH", "length_ang": 1.698, "bond_order": 0.66, "charge": -0.89, "hydrogen_bonds_accepted": 1, "angle_from_the_leaving_atom": 116}, {"atoms": "Si2–O4", "group": "OH", "length_ang": 1.705, "bond_order": 0.66, "charge": -0.94, "hydrogen_bonds_accepted": 0, "angle_from_the_leaving_atom": 99}, {"atoms": "Si2–O6", "group": "OH(O)", "length_ang": 2.095, "bond_order": 0.3, "charge": -0.43, "hydrogen_bonds_accepted": 0, "angle_from_the_leaving_atom": 73}], "other_changing_bonds": [{"atoms": "B5–O6", "length_ang": 2.48, "bond_order": 0.15}, {"atoms": "O6–O7", "length_ang": 1.72, "bond_order": 0.7}, {"atoms": "O7–H17", "length_ang": 2.108, "bond_order": 0}]}, {"point": "the products' complex", "molecules": "BSiH₆O₄⁻ + 4 H₂O", "free_energy_at_25_C_kJ_per_mol": {"ωB97M-V": -477.5, "PBE0-D3(BJ)": -466.8, "r²SCAN-D4": -481.3, "LC-ωPBE-D3(BJ)": -469.0, "CCSD(T)": -486.1, "ωB97M-V in C-PCM": -485.6}, "energy_without_thermal_terms_by_ωB97M-V_kJ_per_mol": -545.2, "centre": "Si2", "centre's_charge": 1.92, "centre's_neighbours": [{"atoms": "Si2–B5", "group": "BH₃(O), which leaves", "length_ang": 2.797, "bond_order": 0, "charge": -0.12}, {"atoms": "Si2–O1", "group": "OH", "length_ang": 1.65, "bond_order": 0.73, "charge": -0.92, "hydrogen_bonds_accepted": 0}, {"atoms": "Si2–O3", "group": "OH", "length_ang": 1.644, "bond_order": 0.74, "charge": -0.95, "hydrogen_bonds_accepted": 0}, {"atoms": "Si2–O4", "group": "OH", "length_ang": 1.634, "bond_order": 0.76, "charge": -0.94, "hydrogen_bonds_accepted": 0}, {"atoms": "Si2–O6", "group": "O(B)", "length_ang": 1.619, "bond_order": 0.75, "charge": -0.9, "hydrogen_bonds_accepted": 1}]}], "barrier": {"at_25_C_kJ_per_mol": {"ωB97M-V": 143.2, "PBE0-D3(BJ)": 117.9, "r²SCAN-D4": 71.6, "LC-ωPBE-D3(BJ)": 170.5, "CCSD(T)": 121.1, "ωB97M-V in C-PCM": 134.7}, "range_over_the_methods_kJ_per_mol": 98.9, "that_range_as_percent_of_ωB97M-V's_barrier": 69, "by_ωB97M-V_it_runs": "from the separate reactants to saddle 1", "its_parts_by_ωB97M-V_kJ_per_mol": {"energy_in_a_vacuum": -35.6, "the_continuum": 118.3, "zero_point_energy": 6.3, "thermal_enthalpy": -2.8, "minus_T_times_entropy": 57.0}, "the_same_rise_by_the_structures'_B3LYP-D4_kJ_per_mol": 112.6}, "rates": [{"celsius": 25, "barrier_by_ωB97M-V_kJ_per_mol": 143.2, "log10_of_the_rate_per_second_with_1_mol_per_L_of_etchant": {"ωB97M-V": -12.3, "PBE0-D3(BJ)": -7.9, "r²SCAN-D4": 0.2, "LC-ωPBE-D3(BJ)": -17.1, "CCSD(T)": -8.4, "ωB97M-V in C-PCM": -10.8}, "log10_of_the_dilute_rate_constant_from_the_separate_reactants_by_ωB97M-V_L_per_mol_s": -12.3}, {"celsius": 80, "barrier_by_ωB97M-V_kJ_per_mol": 154.0, "log10_of_the_rate_per_second_with_1_mol_per_L_of_etchant": {"ωB97M-V": -9.9, "PBE0-D3(BJ)": -6.2, "r²SCAN-D4": 0.7, "LC-ωPBE-D3(BJ)": -13.9, "CCSD(T)": -6.6, "ωB97M-V in C-PCM": -8.6}}], "another_path": {"mechanism": "oxidation in several steps", "points": ["the reactants' complex", {"point": "saddle 2", "what": "Between the two ends of its descents, Si2–O7 forms, H19 moves from O10 to O8 and H23 moves from O7 to O10.", "unstable_mode_per_cm": "766i", "that_mode_mostly_changes": ["O10–H19", "O8–H19"], "free_energy_at_25_C_kJ_per_mol": {"ωB97M-V": 121.7, "PBE0-D3(BJ)": 113.6, "r²SCAN-D4": 95.1, "LC-ωPBE-D3(BJ)": 124.4, "CCSD(T)": 134.4, "ωB97M-V in C-PCM": 122.9}, "energy_without_thermal_terms_by_ωB97M-V_kJ_per_mol": 66.4, "note": "By ωB97M-V, with the thermal terms, it lies under a neighbouring minimum, and so is no barrier from that side.", "centre": "Si2", "centre's_charge": 1.56, "centre's_neighbours": [{"atoms": "Si2–B5", "group": "BH₃, which leaves", "length_ang": 2.008, "bond_order": 0.94, "charge": -0.83}, {"atoms": "Si2–O1", "group": "OH", "length_ang": 1.781, "bond_order": 0.58, "charge": -0.97, "hydrogen_bonds_accepted": 0, "angle_from_the_leaving_atom": 100}, {"atoms": "Si2–O3", "group": "OH", "length_ang": 1.718, "bond_order": 0.66, "charge": -0.91, "hydrogen_bonds_accepted": 1, "angle_from_the_leaving_atom": 128}, {"atoms": "Si2–O4", "group": "OH", "length_ang": 1.736, "bond_order": 0.61, "charge": -0.87, "hydrogen_bonds_accepted": 1, "angle_from_the_leaving_atom": 121}, {"atoms": "Si2–O7", "group": "O(O)", "length_ang": 2.016, "bond_order": 0.35, "charge": -0.5, "hydrogen_bonds_accepted": 1, "angle_from_the_leaving_atom": 87}], "other_changing_bonds": [{"atoms": "O7–H23", "length_ang": 1.416, "bond_order": 0.26}, {"atoms": "O8–H19", "length_ang": 1.208, "bond_order": 0.42}, {"atoms": "O10–H19", "length_ang": 1.214, "bond_order": 0.42}, {"atoms": "O10–H23", "length_ang": 1.071, "bond_order": 0.59}]}, {"point": "intermediate 1", "what": "an adduct", "molecules": "BSiH₇O₅²⁻ + H₃O⁺ + 2 H₂O", "free_energy_at_25_C_kJ_per_mol": {"ωB97M-V": 122.7, "PBE0-D3(BJ)": 116.6, "r²SCAN-D4": 99.6, "LC-ωPBE-D3(BJ)": 127.6, "CCSD(T)": 132.5, "ωB97M-V in C-PCM": 122.5}, "energy_without_thermal_terms_by_ωB97M-V_kJ_per_mol": 59.4, "centre": "Si2", "centre's_charge": 1.56, "centre's_neighbours": [{"atoms": "Si2–B5", "group": "BH₃, which leaves", "length_ang": 2.011, "bond_order": 0.93, "charge": -0.83}, {"atoms": "Si2–O1", "group": "OH", "length_ang": 1.72, "bond_order": 0.66, "charge": -0.91, "hydrogen_bonds_accepted": 1, "angle_from_the_leaving_atom": 129}, {"atoms": "Si2–O3", "group": "OH", "length_ang": 1.76, "bond_order": 0.58, "charge": -0.83, "hydrogen_bonds_accepted": 1, "angle_from_the_leaving_atom": 121}, {"atoms": "Si2–O4", "group": "OH", "length_ang": 1.789, "bond_order": 0.57, "charge": -0.98, "hydrogen_bonds_accepted": 0, "angle_from_the_leaving_atom": 99}, {"atoms": "Si2–O6", "group": "O(O)", "length_ang": 1.938, "bond_order": 0.41, "charge": -0.53, "hydrogen_bonds_accepted": 1, "angle_from_the_leaving_atom": 89}]}, {"point": "saddle 3", "what": "Between the two ends of its descents, H19 moves from O8 to O3.", "unstable_mode_per_cm": "408i", "that_mode_mostly_changes": ["O3–H19", "O8–H19"], "free_energy_at_25_C_kJ_per_mol": {"ωB97M-V": 117.1, "PBE0-D3(BJ)": 110.8, "r²SCAN-D4": 93.8, "LC-ωPBE-D3(BJ)": 121.3, "CCSD(T)": 127.0, "ωB97M-V in C-PCM": 115.4}, "energy_without_thermal_terms_by_ωB97M-V_kJ_per_mol": 59.1, "note": "By ωB97M-V, with the thermal terms, it lies under a neighbouring minimum, and so is no barrier from that side.", "centre": "Si2", "centre's_charge": 1.56, "centre's_neighbours": [{"atoms": "Si2–B5", "group": "BH₃, which leaves", "length_ang": 2.01, "bond_order": 0.94, "charge": -0.82}, {"atoms": "Si2–O1", "group": "OH", "length_ang": 1.716, "bond_order": 0.66, "charge": -0.91, "hydrogen_bonds_accepted": 0, "angle_from_the_leaving_atom": 130}, {"atoms": "Si2–O3", "group": "OH", "length_ang": 1.782, "bond_order": 0.54, "charge": -0.79, "hydrogen_bonds_accepted": 1, "angle_from_the_leaving_atom": 120}, {"atoms": "Si2–O4", "group": "OH", "length_ang": 1.785, "bond_order": 0.57, "charge": -0.98, "hydrogen_bonds_accepted": 0, "angle_from_the_leaving_atom": 99}, {"atoms": "Si2–O6", "group": "O(O)", "length_ang": 1.915, "bond_order": 0.43, "charge": -0.54, "hydrogen_bonds_accepted": 1, "angle_from_the_leaving_atom": 89}], "other_changing_bonds": [{"atoms": "O3–H19", "length_ang": 1.253, "bond_order": 0.37}, {"atoms": "O8–H19", "length_ang": 1.163, "bond_order": 0.46}]}, {"point": "intermediate 2", "what": "an adduct", "molecules": "BSiH₈O₅⁻ + 3 H₂O", "free_energy_at_25_C_kJ_per_mol": {"ωB97M-V": 112.3, "PBE0-D3(BJ)": 111.4, "r²SCAN-D4": 96.0, "LC-ωPBE-D3(BJ)": 118.5, "CCSD(T)": 118.5, "ωB97M-V in C-PCM": 107.4}, "energy_without_thermal_terms_by_ωB97M-V_kJ_per_mol": 49.4, "centre": "Si2", "centre's_charge": 1.55, "centre's_neighbours": [{"atoms": "Si2–B5", "group": "BH₃, which leaves", "length_ang": 2.007, "bond_order": 0.94, "charge": -0.82}, {"atoms": "Si2–O1", "group": "OH", "length_ang": 1.812, "bond_order": 0.54, "charge": -0.92, "hydrogen_bonds_accepted": 1, "angle_from_the_leaving_atom": 97}, {"atoms": "Si2–O3", "group": "OH₂", "length_ang": 1.829, "bond_order": 0.48, "charge": -0.7, "hydrogen_bonds_accepted": 0, "angle_from_the_leaving_atom": 122}, {"atoms": "Si2–O4", "group": "OH", "length_ang": 1.708, "bond_order": 0.68, "charge": -0.91, "hydrogen_bonds_accepted": 0, "angle_from_the_leaving_atom": 132}, {"atoms": "Si2–O6", "group": "O(O)", "length_ang": 1.851, "bond_order": 0.48, "charge": -0.54, "hydrogen_bonds_accepted": 1, "angle_from_the_leaving_atom": 92}]}, {"point": "saddle 4", "what": "Between the two ends of its descents, B5–O6 forms, Si2–B5 breaks, O6–O7 breaks, H19 moves from O3 to O8 and H23 moves from O8 to O7.", "unstable_mode_per_cm": "525i", "that_mode_mostly_changes": ["O6–O7", "B5–O6"], "free_energy_at_25_C_kJ_per_mol": {"ωB97M-V": 150.2, "PBE0-D3(BJ)": 130.7, "r²SCAN-D4": 88.5, "LC-ωPBE-D3(BJ)": 170.9, "CCSD(T)": 142.3, "ωB97M-V in C-PCM": 146.6}, "energy_without_thermal_terms_by_ωB97M-V_kJ_per_mol": 91.7, "centre": "Si2", "centre's_charge": 1.62, "centre's_neighbours": [{"atoms": "Si2–B5", "group": "BH₃, which leaves", "length_ang": 2.075, "bond_order": 0.77, "charge": -0.74}, {"atoms": "Si2–O1", "group": "OH", "length_ang": 1.747, "bond_order": 0.6, "charge": -0.96, "hydrogen_bonds_accepted": 0, "angle_from_the_leaving_atom": 96}, {"atoms": "Si2–O3", "group": "OH₂", "length_ang": 1.825, "bond_order": 0.47, "charge": -0.71, "hydrogen_bonds_accepted": 0, "angle_from_the_leaving_atom": 119}, {"atoms": "Si2–O4", "group": "OH", "length_ang": 1.694, "bond_order": 0.69, "charge": -0.92, "hydrogen_bonds_accepted": 0, "angle_from_the_leaving_atom": 133}, {"atoms": "Si2–O6", "group": "O(O)", "length_ang": 1.75, "bond_order": 0.59, "charge": -0.55, "hydrogen_bonds_accepted": 1, "angle_from_the_leaving_atom": 82}], "other_changing_bonds": [{"atoms": "O3–H19", "length_ang": 1.064, "bond_order": 0.58}, {"atoms": "B5–O6", "length_ang": 2.52, "bond_order": 0.14}, {"atoms": "O6–O7", "length_ang": 1.689, "bond_order": 0.75}, {"atoms": "O8–H19", "length_ang": 1.425, "bond_order": 0.25}]}, "the products' complex"], "barrier_at_25_C_kJ_per_mol": {"ωB97M-V": 150.2, "PBE0-D3(BJ)": 130.7, "r²SCAN-D4": 99.6, "LC-ωPBE-D3(BJ)": 170.9, "CCSD(T)": 142.3, "ωB97M-V in C-PCM": 146.6}}, "net_reaction": {"about": "That bond's reaction with the neutral reagent, between separate molecules in the continuum with no explicit water, each at 1 mol/L but for water, which is pure. The path's own products may differ from these, as by taking up water. Against eight measured equilibria, ωB97M-V's net reactions are 28 kJ/mol (109%) too favourable for the four in which HF replaces a borate's OH, and 6 (47%) off on average for the rest.", "smiles": "OO + [BH3-][Si](O)(O)O >> O + [BH3-]O[Si](O)(O)O", "free_energy_at_25_C_kJ_per_mol": {"ωB97M-V": -484.8, "PBE0-D3(BJ)": -467.8, "r²SCAN-D4": -479.8, "LC-ωPBE-D3(BJ)": -477.7, "CCSD(T)": -498.4, "ωB97M-V in C-PCM": -484.6}, "energy_without_thermal_terms_by_ωB97M-V_kJ_per_mol": -504.2}, "starts_in_the_search": 10091, "doubts": ["Some of these results are doubtful; see the notes after them."], "series": ["Si(OH)₃ bound to a dopant, in which what changes is the group that leaves", "Si(OH)₃–BH₃⁻ with each etchant"], "structures_ang": {"the separate cluster": ["B 0.591 -0.943 -1.262", "Si -0.087 0.085 0.281", "O 1.017 1.266 0.770", "O -0.433 -0.864 1.625", "O -1.554 0.910 0.102", "H 1.675 -1.460 -0.970", "H 0.741 -0.168 -2.215", "H -0.230 -1.818 -1.562", "H 0.731 1.865 1.477", "H -0.866 -0.428 2.375", "H -1.585 1.555 -0.620"], "the reactants' complex": ["O 1.109 -1.673 -0.548", "Si -0.556 -1.489 -0.853", "O -0.722 -0.061 -1.687", "O -1.093 -1.087 0.709", "B -1.428 -3.042 -1.705", "O 0.416 2.398 -1.124", "O 1.841 2.499 -0.930", "O -0.501 3.240 1.237", "O 0.040 0.798 2.290", "O 2.308 0.454 0.701", "H 1.624 -2.056 -1.274", "H -0.241 0.751 -1.406", "H -1.341 -1.842 1.263", "H -0.856 -3.284 -2.774", "H -1.325 -4.014 -0.947", "H -2.620 -2.788 -1.911", "H -1.455 3.413 1.238", "H 2.044 1.711 -0.338", "H -0.390 2.381 1.716", "H 0.040 2.774 -0.274", "H -0.071 0.554 3.221", "H -0.420 0.094 1.762", "H 1.636 0.612 1.401", "H 1.962 -0.345 0.234"], "saddle 1": ["O 0.227 -1.727 -0.063", "Si 1.164 -0.631 -0.896", "O 0.191 0.399 -1.830", "O 1.652 -1.759 -2.078", "B 3.050 0.105 -0.365", "O 0.889 0.707 0.692", "O -0.307 1.546 1.601", "O -1.361 -0.852 2.068", "O -1.931 1.681 -0.651", "O -3.455 -0.469 0.331", "H -0.268 -1.422 0.726", "H -0.009 0.043 -2.709", "H 2.410 -1.464 -2.600", "H 3.561 -0.902 0.112", "H 3.351 0.323 -1.540", "H 3.276 1.100 0.313", "H 1.584 1.393 0.683", "H -0.907 1.731 0.833", "H -1.314 -1.175 2.980", "H -0.980 0.071 2.068", "H -2.536 0.958 -0.368", "H -1.211 1.221 -1.145", "H -4.265 -0.200 0.790", "H -2.810 -0.676 1.048"], "the products' complex": ["O -0.049 -0.615 -3.337", "Si -0.219 -0.510 -1.699", "O -1.602 0.316 -1.371", "O -0.344 -2.074 -1.242", "B 1.503 1.630 -1.168", "O 1.055 0.187 -0.982", "O -0.586 -0.373 2.440", "O -1.200 1.820 0.858", "O -1.682 -2.480 1.073", "O 1.873 -0.704 1.395", "H 0.168 0.205 -3.804", "H -1.565 0.892 -0.564", "H -2.629 -2.315 0.945", "H 2.736 1.667 -1.299", "H 0.956 2.132 -2.162", "H 1.201 2.305 -0.160", "H 1.617 -0.381 0.486", "H -0.595 -0.351 3.409", "H -1.020 1.102 1.510", "H -0.310 2.095 0.554", "H -1.365 -1.732 1.637", "H -0.843 -2.254 -0.403", "H 2.535 -0.072 1.712", "H 0.366 -0.491 2.173"], "saddle 2": ["O -2.870 -1.288 0.132", "Si -1.487 -0.183 0.330", "O -2.233 0.966 -0.707", "O -0.439 -1.184 -0.626", "B -1.342 -0.146 2.332", "O 0.207 1.832 -1.021", "O -0.018 1.195 0.286", "O 2.139 -1.229 -0.709", "O 2.060 0.610 -2.650", "O 2.252 0.475 0.989", "H -2.968 -1.845 0.917", "H -3.052 0.635 -1.100", "H -0.893 -1.997 -0.892", "H -2.174 0.667 2.765", "H -0.219 0.165 2.751", "H -1.635 -1.278 2.754", "H -0.712 1.773 -1.371", "H 1.124 -1.313 -0.683", "H 2.295 -0.436 0.188", "H 2.284 -0.660 -1.516", "H 2.817 1.213 -2.710", "H 1.393 1.087 -2.092", "H 1.271 0.832 0.748", "H 2.198 0.108 1.886"], "intermediate 1": ["O 1.443 0.553 -2.157", "Si 1.341 0.730 -0.449", "O 1.195 -0.863 0.285", "O 3.125 0.648 -0.337", "B 1.023 2.395 0.633", "O -0.565 0.642 -0.790", "O -1.001 -0.271 -1.871", "O -0.630 -2.363 -0.409", "O -2.439 0.446 1.078", "O -2.389 -2.196 1.463", "H 2.349 0.417 -2.467", "H 2.064 -1.250 0.467", "H -1.346 -2.372 0.324", "H 1.193 3.365 -0.123", "H 1.878 2.440 1.534", "H -0.105 2.471 1.135", "H -0.212 -0.200 -2.459", "H -2.145 0.993 1.822", "H 0.201 -1.800 -0.028", "H 3.428 1.149 0.432", "H -1.713 0.536 0.390", "H -3.253 -2.568 1.227", "H -0.944 -1.696 -1.105", "H -2.495 -1.204 1.405"], "saddle 3": ["O 1.387 0.559 -2.232", "Si 1.278 0.724 -0.527", "O 1.124 -0.898 0.194", "O 3.054 0.596 -0.403", "B 0.989 2.369 0.591", "O -0.608 0.640 -0.850", "O -1.065 -0.265 -1.929", "O -0.675 -2.381 -0.421", "O -2.487 0.473 1.023", "O -2.473 -2.173 1.475", "H 2.293 0.425 -2.542", "H 1.985 -1.320 0.343", "H -1.362 -2.376 0.322", "H 1.191 3.348 -0.146", "H 1.837 2.373 1.498", "H -0.142 2.461 1.082", "H -0.288 -0.195 -2.530", "H -2.205 1.052 1.746", "H 0.218 -1.723 -0.067", "H 3.365 1.073 0.379", "H -1.761 0.549 0.336", "H -2.112 -2.375 2.352", "H -1.023 -1.758 -1.122", "H -2.519 -1.178 1.428"], "intermediate 2": ["O 2.394 0.315 -0.176", "Si 0.659 0.607 -0.611", "O 0.339 -1.008 0.185", "O 0.980 0.279 -2.256", "B 0.438 2.337 0.383", "O -1.129 0.578 -1.089", "O -1.545 -0.524 -1.973", "O -1.905 -1.757 1.213", "O -3.108 0.600 0.688", "O 2.556 -1.748 1.454", "H 2.771 1.137 0.168", "H 1.066 -1.423 0.730", "H -2.493 -0.967 1.080", "H 1.422 3.047 0.122", "H 0.473 2.045 1.588", "H -0.603 2.953 0.135", "H -0.770 -0.563 -2.571", "H -3.944 0.583 0.199", "H -0.572 -1.294 0.544", "H 1.909 0.060 -2.416", "H -2.394 0.682 -0.007", "H 2.999 -2.506 1.043", "H -2.312 -2.469 0.695", "H 2.771 -0.965 0.874"], "saddle 4": ["O 3.067 0.580 0.041", "Si 1.443 0.410 -0.583", "O 1.101 -0.776 0.761", "O 1.974 -0.495 -1.913", "B 0.914 2.402 -0.344", "O -0.216 0.290 -1.127", "O -0.828 -1.147 -1.769", "O -0.758 -2.411 0.550", "O -2.742 -1.203 1.977", "O -2.392 0.914 0.329", "H 3.149 1.351 0.619", "H 1.879 -1.117 1.232", "H -1.514 -2.068 1.093", "H 1.714 2.934 -1.121", "H 1.238 2.589 0.835", "H -0.225 2.801 -0.555", "H -0.031 -1.384 -2.276", "H -3.632 -1.553 1.823", "H 0.320 -1.499 0.738", "H 2.930 -0.640 -1.924", "H -2.681 -0.385 1.417", "H -2.223 1.766 0.758", "H -0.929 -2.078 -0.378", "H -1.560 0.719 -0.183"]}, "notes_on_the_results": {"doubts": ["The structures' own method gives a barrier 31 kJ/mol lower, so ωB97M-V's own saddle may lie elsewhere."]}, "run_times": ["search by a learned potential (OrbMol-v2) plus a model of solvation, 2 runs (24 atoms): 383 to 612 s each on 32 vCPUs (AMD EPYC, Intel Xeon).", "convergence of saddles, with the descents to their ends, by B3LYP-D4 in C-PCM water, in PySCF, 4 runs (24 atoms): 413 to 850 s each on 8 vCPUs (AMD EPYC, Intel Xeon).", "relaxation of the lowest candidates by B3LYP-D4 in C-PCM water, in PySCF, 5 runs (24 atoms): 44 to 554 s each on 8 vCPUs (AMD EPYC, Intel Xeon).", "vibrations by B3LYP-D4 in C-PCM water, in PySCF, 8 runs (24 atoms): 394 to 697 s each on 16 vCPUs (AMD EPYC, Intel Xeon).", "def2-TZVPD single points in PySCF, in four functionals in SMD water, and in ωB97M-V also in C-PCM and a vacuum, 13 runs (3 to 24 atoms): 18 to 968 s each on 4 vCPUs (AMD EPYC, Intel Xeon).", "search by a learned potential (OrbMol-v2) plus a model of solvation, 4 runs (11 to 13 atoms): 73 to 167 s each on 16 vCPUs (AMD EPYC, Intel Xeon).", "relaxation of the lowest candidates by B3LYP-D4 in C-PCM water, in PySCF, 5 runs (3 to 13 atoms): 17 to 209 s each on 4 vCPUs (AMD EPYC).", "vibrations by B3LYP-D4 in C-PCM water, in PySCF, 5 runs (3 to 13 atoms): 7 to 184 s each on 4 vCPUs (AMD EPYC, Intel Xeon).", "search by a learned potential (OrbMol-v2) plus a model of solvation, 2 runs (3 to 4 atoms): 10 to 60 s each on 4 vCPUs (AMD EPYC)."]}